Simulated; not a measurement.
{"formula": "Sr3O2(AsO4)", "space_group": "Cmc2_1", "property": "surface energy and band edges", "of": {"face": "(1 1 1)", "terminations": ["Sr, with SrO3 (out of SrO4) at 0.60 Å and Sr at 1.25 Å beneath it as cut", "O (out of SrO4), with Sr at 0.93 Å beneath it as cut"]}, "method": {"name": "r²SCAN on a slab", "program": "dft"}, "notes": ["The cut isn't flat, but goes round some atoms.", "The cut breaks 20.0 Sr–O (2.42 to 3.01 Å) bonds per nm², for the two new faces together.", "The slab's two sides differ, so its energy and stress are their means, and any pair of numbers is in the order of the terminations.", "The slab is bare and stoichiometric. A learned potential (PET-OMat) chose its cut.", "The remaining notes are on the crystal's structure and ground state.", "Where the moments lie on non-metals, the gap in r²SCAN can be far narrower than a hybrid functional's.", "r²SCAN can choose the wrong magnetic order, or give one to a crystal that really has none."], "caution": "Some of these results are doubtful; see the notes after them.", "values": {"mean_surface_energy_J_per_m2": null, "ionisation_energy_eV": null, "electron_affinity_eV": null}, "structure": {"cell": {"a": 9.915, "b": 12.426, "c": 5.418}, "sites": [["Sr", "4a", 0, 0.1035, 0], ["Sr", "8b", 0.1947, 0.3915, 0.0338], ["As", "4a", 0, 0.3057, 0.5755], ["O", "4a", 0, 0.2945, 0.2637], ["O", "4a", 0, 0.4353, 0.6765], ["O", "8b", 0.1375, 0.2453, 0.7011], ["O", "8b", 0.1619, 0.009, 0.2688]], "relaxed_in": "r²SCAN", "starting_structure": "a calculated one from the Alexandria database", "slab": {"atoms": 120, "thickness_A": 26.7, "surface_cell": {"a": 7.95, "b": 9.59, "gamma": 100.4}}}, "ground_state": {"method": "r²SCAN", "program": "dft", "energy_above_hull_meV_per_atom": 83, "magnetic_order": "antiferromagnetic"}, "notes_on_the_results": {"notes": ["Those differ slightly, which adds to the error of any difference between the runs, and can by itself fail a check.", "As cut, the slab has an electric field inside, from a polar cut or from charge that passes between its sides, and it wasn't relaxed. Another termination of this face needn't have one. Such a field tilts a slab's levels, and makes its energy depend on its thickness. So its figures are unreliable, and none is given as a value.", "The remaining notes are on the crystal's structure and ground state.", "In its magnetic order, a distortion strains the crystal by up to 0.4% and shifts atoms by up to 0.08 Å, which is averaged out in the structure that is given."], "on_the_method": {"known_error": "None applies, since it gives no value."}}, "run_times": {"this_property": ["The learned potential PET-OMat, first guess at the structure, which DFT may not use (40 atoms): 16 s on 4 vCPUs (AMD EPYC).", "The learned potential PET-OMat, screening and relaxations of candidate slabs, 7 runs: from 10 s (at most 96 atoms) to 15 min (at most 200 atoms, 6 faces) on 16 vCPUs, summing to 38 min.", "r²SCAN single point, 18 runs (spin-polarised): from 14 s (40 atoms, 16 k-points) to 19 min (120 atoms, 25 k-points, cell with vacuum) on 16 vCPUs, summing to 2.0 h.", "r²SCAN single point, 6 runs (spin-polarised): from 4.2 min (40 atoms, 420 k-points) to 74 min (240 atoms, 20 k-points, cell with vacuum) on 32 vCPUs, summing to 3.5 h.", "r²SCAN relaxation in a fixed cell, 3 runs (4 k-points, spin-polarised, cell with vacuum): from 2.6 min (80 atoms, 5 steps) to 9.4 min (120 atoms, 15 steps) on 16 vCPUs, summing to 20 min.", "r²SCAN relaxation in a fixed cell, 2 runs (9 k-points, spin-polarised, cell with vacuum): 23 min (160 atoms, 7 steps) and 83 min (240 atoms, 13 steps) on 32 vCPUs (Intel Xeon).", "r²SCAN single point with band energies, 2 runs (spin-polarised): 14 s (40 atoms, 12 k-points, bands at 1 k-point) and 20 min (120 atoms, 4 k-points, bands at 14 k-points, cell with vacuum) on 16 vCPUs (Intel Xeon).", "r²SCAN single point with band energies (240 atoms, 20 k-points, bands at 14 k-points, spin-polarised, cell with vacuum): 90 min on 32 vCPUs (Intel Xeon).", "HSE06 single point with band energies (40 atoms, 12 k-points, bands at 6 k-points, spin-polarised): 2.3 min on 32 vCPUs (Intel Xeon).", "HSE06 single point (80 atoms, 4 k-points, spin-polarised, cell with vacuum): 5.3 min on 16 vCPUs (AMD EPYC).", "r²SCAN single point (120 atoms, 6 k-points, spin-polarised, cell with vacuum): 68 min on 16 vCPUs (AMD EPYC).", "Together these used 291 vCPU-hours.", "These runs were for 7 cuts of its faces together."]}}